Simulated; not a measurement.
{"material": "amorphous SiO₂/largely crystalline HfO₂ with an oxide layer of 75% Mo and 25% Ba", "family": "dipole layers between amorphous silica and largely crystalline hafnia", "design": {"dopant": "Mo", "codopant": "Ba", "share": 25}, "added_cations_1e14_per_cm2": {"Ba": 1.81, "Mo": 5.44}, "method": "Learned potentials made this structure. NEP89 quenched the two films, and PET-MAD relaxed them, and then, with every mass set to 25 u, melted the middle of the stack at 5000 K, held it at 3200 K for 4.5 ps, cooled it to 1400 K in 9 ps and then to 100 K, and relaxed it. r²SCAN at 500 eV (PAW, Γ point, dipole correction) then relaxed it for up to 12 steps, towards 0.12 eV/Å. Atoms tagged 0 stayed where the potentials put them, and those tagged 2 moved as one body. The undoped stacks' and crystalline oxides' values were calculated beforehand in the DFT code, with the same PAW files. A threshold shift is the vacuum step of a blank, which is the same stack with a layer of HfO₂, less this stack's.", "check_against_measurements": "This method missed its check: for six elements, differences between mean shifts were 0.32 V off, where 0.25 was allowed and predicting no change gives 0.44. That supports a large change's direction, and not its size. The other quantities are unchecked. No measured shift was compared for Ba. No measured shift was compared for Mo.", "limits": "There is no silicon channel, gate metal or fixed charge, and the layer was put at the interface by hand. The potentials have no explicit long-range electrostatics. PET-MAD's energies favour large dipoles more than r²SCAN's do, so it probably exaggerates differences between layers. The slab's free faces can set its gap. The melt's height is fixed by an assumed volume for each oxide, which the added thickness mostly repeats.", "note": "This is one small glass. Its step scatters from glass to glass by 0.6 to 1.2 V, depending on the layer, so only the mean of many is a prediction. A state's shares are as the DFT code divides it among the atoms, and another division would give other shares.", "zero_of_the_shifts": "The blank only adds HfO₂ to HfO₂, which should shift nothing, yet its vacuum step lies 0.26 ± 0.05 V from that of the stack with no layer, for an unknown cause. So the zero of these shifts is unsure by about that much, and those from the blank were mostly more negative than the measured ones.", "threshold_shift_of_all_cells_V": {"mean": -0.727, "standard_error": 0.089, "cells": 125, "mean_from_the_stack_with_no_layer": -0.458}, "r2SCAN": {"vacuum_step_hafnia_less_silica_eV": -0.767, "slab_gap_eV": 2.487, "highest_filled_state_shares": {"O": 0.96, "Si": 0.0, "Hf": 0.02, "Mo": 0.02, "Ba": 0.0}, "lowest_empty_state_shares": {"O": 0.36, "Si": 0.0, "Hf": 0.05, "Mo": 0.58, "Ba": 0.0}, "threshold_shift_V": -0.183, "largest_force_left_eV_per_angstrom": 0.113, "dopants": {"Ba": {"effective_coordination_number": 6.05, "oxygen_bond_angstrom": 2.742, "share_of_its_oxygens_on_Si": 0.23, "share_of_its_oxygens_on_Hf": 0.23}, "Mo": {"effective_coordination_number": 3.95, "oxygen_bond_angstrom": 1.781, "share_of_its_oxygens_on_Si": 0.04, "share_of_its_oxygens_on_Hf": 0.52}}, "Si_O_Si_bridges": 48, "oxygens_on_one_Si": 1, "O_O_bonds": 0}, "structure_from_the_learned_potentials": {"cell_angstrom": [10.5, 10.5, 30.0], "elements": "O O O O Si O O Si O O O Si O O Si O O Si O O O O O O O O O O Si O Si O Si O O Si O Si O O O O Si O Si O O Si O O Si Si Si O O Si O O O O O Si Si O Si Si O Si Si Si O O O O O O O O O O Hf Hf Hf Hf Hf O Hf O O Hf Hf O O O O O O O O Hf O O O Hf Hf O Hf O O Hf Hf O Hf O O Hf O O O O O O Hf O O Hf Hf Hf O O Hf Hf Hf O Hf O O O O O O O O O O O O O O Mo O Mo O O Mo Mo O O Ba O O O O O O Ba O O O Mo O Mo", "tags": "0100001010110000100011001011011001110111011010101010100011111110001101102121212122212111221212222211221212211112222121111221121121112222111112211111111111111111111111111111", "positions_angstrom": [[1.927, 1.31, 7.413], [8.501, 8.204, 11.863], [3.949, 4.829, 5.642], [0.362, 1.265, 5.292], [1.901, 1.433, 5.78], [4.692, 8.739, 5.158], [6.741, 6.35, 12.056], [2.369, 4.428, 5.772], [1.2, 1.417, 11.849], [0.579, 6.617, 7.216], [9.137, 5.555, 11.546], [5.511, 5.283, 11.71], [9.398, 4.539, 6.993], [5.057, 4.369, 7.843], [8.849, 8.543, 5.838], [2.846, 0.21, 5.266], [1.06, 9.167, 11.743], [0.757, 1.27, 8.53], [10.086, 7.746, 5.116], [2.122, 8.178, 5.637], [9.416, 0.182, 11.655], [0.786, 4.023, 11.657], [7.41, 8.107, 5.205], [7.438, 3.297, 8.218], [5.383, 2.527, 9.701], [5.612, 6.641, 6.452], [4.964, 7.808, 9.163], [2.57, 7.903, 9.985], [5.364, 5.053, 6.412], [0.997, 6.554, 11.484], [4.555, 2.562, 11.089], [6.166, 9.104, 7.276], [8.04, 3.655, 6.741], [3.027, 2.994, 10.78], [0.109, 5.17, 9.338], [8.923, 8.172, 8.989], [9.86, 1.13, 7.725], [0.49, 0.103, 11.251], [4.558, 1.069, 11.722], [0.788, 2.583, 9.48], [2.357, 2.89, 5.218], [8.292, 9.541, 9.595], [8.066, 6.732, 11.253], [6.804, 4.389, 5.931], [1.469, 2.736, 10.947], [1.598, 4.3, 7.228], [4.507, 8.857, 11.527], [5.981, 8.136, 5.968], [6.786, 10.244, 11.654], [1.528, 5.65, 5.017], [5.253, 10.247, 11.115], [9.491, 1.085, 6.138], [6.075, 3.814, 8.997], [8.904, 10.156, 5.686], [3.611, 9.394, 7.464], [0.962, 7.053, 5.698], [5.12, 3.709, 12.066], [10.437, 8.019, 9.575], [8.056, 6.954, 9.632], [0.821, 0.08, 9.638], [6.232, 4.906, 10.177], [8.22, 9.682, 11.212], [4.084, 7.644, 10.502], [8.875, 8.168, 7.412], [4.966, 9.235, 8.355], [0.256, 5.11, 7.731], [4.188, 6.197, 11.211], [0.093, 5.295, 10.942], [3.306, 9.262, 5.864], [1.123, 7.961, 10.653], [5.175, 10.356, 9.484], [8.444, 2.309, 5.918], [2.544, 6.559, 24.921], [9.538, 2.738, 21.235], [2.539, 1.31, 24.924], [4.034, 8.127, 18.94], [6.041, 8.999, 24.979], [2.581, 2.681, 21.129], [4.288, 1.349, 22.969], [2.654, 7.909, 21.045], [9.542, 5.188, 23.449], [4.292, 2.602, 24.554], [0.793, 7.851, 24.551], [9.562, 4.12, 19.724], [7.79, 7.852, 24.551], [2.403, 0.153, 21.306], [0.896, 6.714, 20.847], [9.598, 0.204, 21.306], [7.791, 1.352, 22.969], [0.792, 2.601, 24.552], [0.788, 1.597, 20.889], [2.542, 9.0, 24.983], [9.064, 8.114, 20.615], [0.793, 4.073, 23.163], [0.788, 1.351, 22.967], [2.542, 3.751, 24.981], [9.54, 6.556, 24.921], [7.789, 6.602, 22.966], [5.988, 0.996, 18.072], [5.937, 9.698, 19.265], [6.04, 6.558, 24.921], [9.542, 3.747, 24.974], [7.912, 10.395, 19.51], [2.544, 10.438, 23.454], [4.245, 8.358, 16.904], [6.041, 1.309, 24.924], [6.041, 5.188, 23.45], [2.363, 4.339, 17.519], [9.582, 5.541, 21.306], [7.666, 6.655, 20.88], [4.326, 1.592, 20.845], [7.791, 9.325, 23.163], [6.042, 10.438, 23.454], [9.542, 8.996, 24.975], [6.042, 3.75, 24.978], [7.825, 1.522, 20.843], [4.289, 6.599, 22.964], [1.75, 0.404, 15.021], [5.993, 8.293, 14.466], [0.751, 5.473, 19.284], [9.304, 9.051, 17.906], [4.291, 4.073, 23.164], [4.291, 7.85, 24.551], [6.106, 2.733, 20.942], [6.542, 3.682, 17.317], [7.792, 2.602, 24.552], [2.453, 9.391, 19.636], [6.063, 4.007, 19.332], [4.292, 9.323, 23.165], [2.53, 5.413, 21.234], [2.619, 4.079, 19.593], [4.378, 6.801, 20.705], [9.543, 10.438, 23.452], [0.795, 9.324, 23.165], [2.542, 5.188, 23.451], [7.791, 4.074, 23.162], [6.033, 0.228, 21.262], [10.499, 8.85, 15.298], [6.0, 5.479, 21.338], [0.713, 8.261, 19.576], [4.114, 0.11, 19.466], [9.542, 1.306, 24.924], [0.79, 6.599, 22.967], [4.395, 5.383, 19.323], [0.791, 2.979, 19.388], [5.034, 5.615, 13.49], [8.745, 1.502, 16.878], [1.073, 6.724, 16.79], [2.266, 9.284, 17.463], [9.656, 9.49, 19.514], [4.769, 6.504, 16.196], [0.843, 5.037, 16.937], [0.639, 0.186, 19.311], [7.765, 5.374, 19.388], [5.928, 6.585, 14.784], [1.609, 9.364, 15.697], [7.503, 6.127, 15.237], [0.828, 4.527, 15.277], [8.003, 9.688, 15.65], [8.38, 3.517, 15.105], [8.003, 2.838, 19.253], [2.861, 8.187, 15.069], [4.257, 2.904, 19.248], [4.327, 10.229, 16.102], [6.112, 8.788, 17.488], [2.432, 5.888, 13.807], [4.094, 2.586, 16.259], [9.608, 4.283, 17.512], [6.478, 1.395, 15.279], [8.217, 3.141, 16.733], [6.14, 7.954, 20.477], [5.181, 1.296, 16.455]]}, "structure_after_r2SCAN": {"cell_angstrom": [10.5, 10.5, 30.0], "elements": "O O O O Si O O Si O O O Si O O Si O O Si O O O O O O O O O O Si O Si O Si O O Si O Si O O O O Si O Si O O Si O O Si Si Si O O Si O O O O O Si Si O Si Si O Si Si Si O O O O O O O O O O Hf Hf Hf Hf Hf O Hf O O Hf Hf O O O O O O O O Hf O O O Hf Hf O Hf O O Hf Hf O Hf O O Hf O O O O O O Hf O O Hf Hf Hf O O Hf Hf Hf O Hf O O O O O O O O O O O O O O Mo O Mo O O Mo Mo O O Ba O O O O O O Ba O O O Mo O Mo", "tags": "0100001010110000100011001011011001110111011010101010100011111110001101102121212122212111221212222211221212211112222121111221121121112222111112211111111111111111111111111111", "positions_angstrom": [[1.927, 1.31, 7.413], [8.462, 8.174, 11.847], [3.949, 4.829, 5.642], [0.362, 1.265, 5.292], [1.901, 1.433, 5.78], [4.692, 8.739, 5.158], [6.69, 6.334, 12.044], [2.369, 4.428, 5.772], [1.162, 1.415, 11.842], [0.579, 6.617, 7.216], [9.096, 5.526, 11.522], [5.469, 5.232, 11.673], [9.398, 4.539, 6.993], [5.057, 4.369, 7.843], [8.849, 8.543, 5.838], [2.846, 0.21, 5.266], [1.052, 9.162, 11.733], [0.757, 1.27, 8.53], [10.086, 7.746, 5.116], [2.122, 8.178, 5.637], [9.395, 0.148, 11.636], [0.764, 4.019, 11.646], [7.41, 8.107, 5.205], [7.438, 3.297, 8.218], [5.346, 2.5, 9.663], [5.612, 6.641, 6.452], [4.941, 7.793, 9.125], [2.533, 7.871, 9.962], [5.364, 5.053, 6.412], [0.958, 6.547, 11.494], [4.541, 2.516, 11.068], [6.166, 9.104, 7.276], [8.04, 3.655, 6.741], [3.013, 2.978, 10.8], [0.1, 5.172, 9.333], [8.897, 8.162, 8.991], [9.86, 1.13, 7.725], [0.473, 0.093, 11.244], [4.522, 1.023, 11.701], [0.788, 2.586, 9.471], [2.357, 2.89, 5.218], [8.248, 9.526, 9.583], [8.024, 6.704, 11.234], [6.804, 4.389, 5.931], [1.452, 2.728, 10.947], [1.598, 4.3, 7.228], [4.487, 8.797, 11.49], [5.981, 8.136, 5.968], [6.761, 10.206, 11.667], [1.528, 5.65, 5.017], [5.23, 10.197, 11.122], [9.491, 1.085, 6.138], [6.067, 3.788, 8.99], [8.904, 10.156, 5.686], [3.611, 9.394, 7.464], [0.962, 7.053, 5.698], [5.155, 3.639, 12.032], [10.406, 8.016, 9.585], [8.022, 6.94, 9.614], [0.817, 0.077, 9.631], [6.252, 4.868, 10.171], [8.194, 9.657, 11.2], [4.053, 7.596, 10.454], [8.875, 8.168, 7.412], [4.966, 9.235, 8.355], [0.256, 5.11, 7.731], [4.163, 6.124, 11.09], [0.065, 5.289, 10.938], [3.306, 9.262, 5.864], [1.1, 7.946, 10.656], [5.185, 10.338, 9.49], [8.444, 2.309, 5.918], [2.308, 6.493, 24.651], [9.303, 2.668, 20.969], [2.304, 1.244, 24.654], [3.818, 8.066, 18.659], [5.806, 8.933, 24.71], [2.342, 2.609, 20.877], [4.053, 1.283, 22.7], [2.43, 7.837, 20.763], [9.307, 5.122, 23.18], [4.056, 2.536, 24.284], [0.557, 7.785, 24.282], [9.32, 4.054, 19.467], [7.555, 7.786, 24.281], [2.164, 0.08, 21.032], [0.657, 6.645, 20.572], [9.372, 0.126, 21.026], [7.555, 1.286, 22.699], [0.556, 2.535, 24.282], [0.556, 1.524, 20.619], [2.307, 8.934, 24.713], [8.838, 8.042, 20.351], [0.558, 4.007, 22.894], [0.552, 1.284, 22.698], [2.307, 3.684, 24.711], [9.305, 6.49, 24.652], [7.554, 6.535, 22.697], [5.751, 0.974, 17.837], [5.714, 9.642, 19.006], [5.804, 6.492, 24.652], [9.306, 3.681, 24.705], [7.682, 10.323, 19.254], [2.309, 10.372, 23.185], [4.049, 8.324, 16.64], [5.806, 1.243, 24.654], [5.806, 5.122, 23.181], [2.169, 4.167, 17.292], [9.355, 5.474, 21.032], [7.437, 6.597, 20.616], [4.096, 1.52, 20.584], [7.556, 9.258, 22.894], [5.806, 10.372, 23.184], [9.307, 8.93, 24.705], [5.807, 3.684, 24.708], [7.59, 1.46, 20.575], [4.054, 6.533, 22.695], [1.54, 0.392, 14.74], [5.774, 8.324, 14.225], [0.531, 5.414, 18.986], [9.076, 9.004, 17.644], [4.056, 4.006, 22.894], [4.056, 7.784, 24.282], [5.878, 2.665, 20.693], [6.284, 3.634, 17.073], [7.557, 2.536, 24.282], [2.224, 9.317, 19.362], [5.824, 3.948, 19.097], [4.056, 9.256, 22.895], [2.288, 5.35, 20.974], [2.389, 4.005, 19.36], [4.149, 6.74, 20.433], [9.308, 10.372, 23.182], [0.56, 9.258, 22.895], [2.307, 5.121, 23.181], [7.556, 4.008, 22.893], [5.802, 0.162, 20.994], [10.347, 8.802, 15.038], [5.766, 5.409, 21.061], [0.482, 8.197, 19.317], [3.888, 0.037, 19.21], [9.307, 1.24, 24.654], [0.555, 6.533, 22.697], [4.148, 5.32, 19.06], [0.553, 2.916, 19.128], [4.934, 5.561, 13.367], [8.53, 1.49, 16.563], [0.986, 6.455, 16.293], [2.032, 9.213, 17.188], [9.431, 9.429, 19.257], [4.642, 6.481, 15.952], [0.643, 4.816, 16.686], [0.41, 0.122, 19.031], [7.532, 5.313, 19.13], [5.839, 6.631, 14.581], [1.452, 9.342, 15.405], [7.445, 6.324, 15.063], [0.618, 4.121, 15.105], [7.848, 9.664, 15.389], [8.055, 3.556, 14.85], [7.767, 2.772, 18.987], [2.717, 8.164, 14.788], [4.029, 2.839, 19.009], [4.058, 10.22, 15.884], [5.909, 8.768, 17.211], [2.34, 5.692, 13.859], [3.897, 2.573, 15.947], [9.345, 4.231, 17.264], [6.254, 1.323, 15.039], [7.956, 3.118, 16.468], [5.913, 7.885, 20.196], [4.955, 1.269, 16.21]]}, "run_times": ["melt and quench of 2 cells with the learned potential PET-MAD, 64 runs (172 atoms): 2,215 to 5,011 s each on 4 vCPUs (AMD EPYC, Intel Xeon).", "r²SCAN relaxation, 128 runs (172 atoms): 112 to 2,247 s each on 16 vCPUs (AMD EPYC, Intel Xeon).", "HSE06 single point, 4 runs (172 atoms): 556 to 752 s each on 16 vCPUs (AMD EPYC, Intel Xeon)."]}